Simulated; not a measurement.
{"formula": "SrNpBr6", "space_group": "R-3", "property": "orbital make-up of the electronic states", "method": {"name": "r²SCAN+U (U = 1 eV on Np), with Löwdin's projections of the states", "program": "dft", "known_error": "We haven't tested it with a U on an f shell, and without a U another choice of orbitals often changes a share by 10 to 60% of itself, and typically moves a centre by 0.1 eV, or by 0.3 for an early metal's d and 0.7 for a metal's p."}, "notes": ["The DFT code projects the states on free atoms' orbitals, made orthogonal by Löwdin's method, and our own script averages over energy, so counts and shares are approximate.", "A shell's centre is the mean energy of the middle 80% of its filled states, over all its element's atoms, and its marks are the means around their 10% and 90% points. Its count includes its share of the bonds, so a formally empty shell has one too.", "Energies are from the valence-band top, and states are counted down to −12 eV, or −17 for Np 6d and Br 4p. A shell may have gaps between its marks, so its centre is a mean and needn't be a level. Weight in a distant band can pull a mark far out, and the centre too.", "The U lowers the filled states of the shell that it acts on and raises the empty ones, so these figures depend on its size.", "In reality the 5f states of Np are much changed by spin–orbit coupling and by correlation, which are left out, so their figures are only a rough guide.", "The shares of the highest filled and the lowest empty state are means over any states that are degenerate with them. Those within 0.3 eV can differ, since a flatter band nearby can outweigh that state.", "The rest of the states lies in shells that aren't named, such as most elements' outer s, or in no orbital, as between the atoms. Most metals' empty p shells aren't projected on, so their neighbours' counts and shares take in part of that weight.", "The empty d shell of Sr is projected on for the shares, and not for the counts.", "The d shells of Sr and Np are wide enough to take in part of the neighbours' states, so their weight in the filled states can be too high.", "These states are calculated without spin–orbit coupling, which would split Br 4p.", "The remaining notes are on the crystal's structure and ground state.", "The ground state's moments on neptunium are the spins alone, without the orbital moments that spin–orbit coupling brings. The real moments on neptunium, and their order, may be quite different, or they may vanish.", "r²SCAN+U can choose the wrong magnetic order, or give one to a crystal that really has none."], "caution": "The crystal's structure or ground state is in some doubt; see the notes after the results.", "values": {"filled_shells": {"Np 6d": {"electrons_per_atom": 2.2, "centre_eV": null, "lower_mark_eV": null, "upper_mark_eV": -1.2}, "Np 5f": {"electrons_per_atom": 3.8, "centre_eV": -1.06, "lower_mark_eV": -1.7, "upper_mark_eV": -0.2}, "Br 4p": {"electrons_per_atom": 5.4, "centre_eV": -1.24, "lower_mark_eV": -2.4, "upper_mark_eV": -0.3}}, "shares_within_0.3_eV_of_the_valence_band_top_percent": {"Br 4p": 81, "Np 5f": 17, "Sr 4d": 1, "the rest": 1}, "shares_within_0.3_eV_of_the_conduction_band_bottom_percent": {"Np 5f": 83, "Br 4p": 15, "Sr 4d": 1, "the rest": 2}, "shares_of_the_highest_filled_state_percent": {"Br 4p": 77, "Np 5f": 23, "the rest": 1}, "shares_of_the_lowest_empty_state_percent": {"Np 5f": 87, "Br 4p": 9, "Sr 4d": 1, "the rest": 2}, "other_spins_edge_below_the_valence_band_top_eV": 0.24, "other_spins_edge_above_the_conduction_band_bottom_eV": 0.86, "top_and_bottom_have_opposite_spins": false}, "structure": {"cell": {"a": 7.127, "c": 19.957}, "sites": [["Sr", "3a", 0, 0, 0], ["Np", "3b", 0, 0, 0.5], ["Br", "18f", 0.0195, 0.3282, 0.4202]], "relaxed_in": "r²SCAN+U (U = 1 eV on Np)", "starting_structure": "a calculated one from the Alexandria database"}, "ground_state": {"method": "r²SCAN+U", "program": "dft", "energy_above_hull_meV_per_atom": 0, "magnetic_order": "ferromagnetic", "kind_of_order_is_decided_in_this_method": false}, "notes_on_the_results": {"notes": ["Part of Np 6d lies far down, among the s bands, which pull its lower mark down to −13.5 eV, and can pull its centre too, which comes out at −3.61 eV, so neither is given as a value.", "The remaining notes are on the crystal's structure and ground state.", "The magnetic order is undecided, since the lowest states are too close to rank with confidence. The spins lie 7.1 Å or more apart and hardly couple, so they would be paramagnetic at all but the lowest temperatures.", "The gap depends on the order: in r²SCAN+U and on the same k-points, another state, with opposed spins and no net moment, has a gap that is 0.09 eV wider.", "The electrons with a U may settle in several states, and this is the lowest that a search found in this cell."]}, "run_times": {"this_property": ["r²SCAN+U single point with density of states, 2 runs (8 atoms, 5×5×5 k-mesh, 10×10×10 k-mesh for the density of states, spin-polarised): 43 s each on 16 vCPUs (Intel Xeon).", "Of these, the runs added for the analysis of the shells (methods run: r²SCAN+U) used 11 vCPU-minutes.", "Of these, the runs added for the analysis of the band edges (methods run: r²SCAN+U) used 11 vCPU-minutes.", "A calculation may also rest on runs that weren't added for it."]}}